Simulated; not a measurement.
{"step": "Ni(CH2CHCH2)(Cp)* → Ni(CH2CHCH2)* + (Cp)*", "abbreviations": {"Cp": "cyclopentadienyl, C5H5"}, "face": "NiSi(010)", "about": "Part of a network of reactions for the thermal atomic layer deposition of NiSi on itself. The slab was cut from the crystal at rev-vdW-DF2's lattice (a = 5.156, b = 3.364, c = 5.600 Å), and is 6.7 Å thick, with its lowest 40% of atoms held and Ni and Si outermost. In rev-vdW-DF2 its surface energy is 16% above that of the lowest face that was tried, (111), at chemical potentials midway between those of the film's equilibria with its two neighbouring solids. In rev-vdW-DF2's tests of this slab with Cl, CO and an adatom, a finer k-mesh than the energies' moved an energy of adsorption by up to 0.01 eV (0.9%), a wider cell (where the site was the same) by 0.05 eV (3.9%), and more held layers by 0.03 eV (2.3%), where the percentages are of those energies' mean size. Large adsorbates in the wide cell also shift the top atoms sideways, by up to 0.5 Å, which those tests don't cover. ", "method": "Plane-wave PAW DFT in our DFT code. rev-vdW-DF2 made the structures and vibrations, from starts that learned potentials proposed, and r²SCAN+rVV10, optB88-vdW and RPBE are single points on those structures. optB88-vdW is close kin to rev-vdW-DF2, so their agreement shows little, and RPBE has no dispersion, so it binds large fragments too weakly. A star marks what is adsorbed. Each fragment is alone in its cell on a clean face, where a film that grows is crowded and rough. Energies are electronic, with no zero-point energy unless they say so. The slab is Ni40Si40, with its lowest 32 atoms held, in a cell of 1.16 nm² by 25 Å, with a dipole correction. Its k-mesh is 2×2 shifted for structures and 3×3 shifted for energies, which are extrapolated from a Gaussian smearing of 0.2 eV. Each energy had a search for lower electronic states. rev-vdW-DF2's also tested for a magnet, and the other methods have spin only where it found one. Wavenumbers are with the slab held still, so by the reduced mass the stretch of a bond to one of its atoms is too low, by up to about half where that atom is much the lighter. Reactants and products are each at their lowest found, and apart, from runs that aren't among those timed here. For a metal complex that any cycle doses, a whole silane, H2, O2, O3 and N2O, that is only among the forms in which it lands from the gas. Free molecules and solids were relaxed in rev-vdW-DF2 too, in cells and meshes of their own, and each method has one cutoff for them and the slab. Atoms count as bonded within 1.22 times the sum of their covalent radii plus 0.1 Å, and hollows of different stacking aren't told apart.", "search": "The learned potential PET-MAD began 32 scans, and refined the lowest, which it also tried at 24 other places. Another learned potential climbed from 32 copies of the lowest tops. A second search began from a low pose of Ni(CH2CHCH2)(Cp)* that DFT had relaxed. DFT tried 5 of the lowest paths, and a lower one may exist. Moves between sites and conformers are taken to be faster than the step. One calculator jumped between all these structures, which is the likely cause of any warning on its trajectory's energy.", "known_errors": ["Against 15 barriers of small molecules on Ru, Rh, Ir and NiAl, derived from measurements (three are those of functionals that match molecular beams, one of them RPBE), the mean absolute error was 0.41 eV (46% of the mean size) in rev-vdW-DF2, 0.50 (55%) in r²SCAN+rVV10, 0.35 (39%) in optB88-vdW and 0.16 (18%) in RPBE. On average rev-vdW-DF2 put the 7 from the gas 0.56 eV (77%) too low, the 5 splittings on the surface 0.29 eV (31%) too low and the 3 recombinations 0.28 eV (22%) too high. In rev-vdW-DF2, 29 differences between them of over 0.2 eV (0.87 on average) were 58% off, and 86% had the right sign. So rev-vdW-DF2 missed our pass mark (0.2 eV and 25%, with differences under 50% off and 85% right in sign). RPBE met it. Trends between faces are barely tested. No measured case had a halogen, a precursor or a large ligand, or was on Mo or a silicide.", "In all 26 whole reactions that were checked against tabulated enthalpies (of metal halides, carbonyls and RuO₄), all four methods put the way from the gaseous precursor to the film too far uphill, by a mean 1.6 to 1.9 eV a molecule (47% to 57% of the mean size). Their spread doesn't show this error, and how it's shared among the steps is unknown.", "A random 162 steps were searched again on PET-MAD alone, about three times as hard and from another seed. In rev-vdW-DF2 its top was over 0.1 eV lower (about 14% of a typical barrier) in 24, and that much higher in 11. Only 10 of the lower ones were converged saddles that lead to the products, and those were at most 0.5 eV lower.", "As a test of the program alone, VASP made r²SCAN+rVV10 single points on the same structures for 1099 steps of smaller fragments without spin. Its barriers differed from our DFT code's by a mean 0.004 eV (0.6% of their mean size), and by at most 0.03."], "outcome": "The top is a saddle that was converged on DFT's forces, with a negative curvature along its mode. DFT relaxations from its two sides gave the structures before and after it. Those could stop at 0.05 eV/Å, so either may be a shelf and no true minimum.", "top_above_the_reactants_eV": {"rev-vdW-DF2": 0.19, "r²SCAN+rVV10": 0.25, "optB88-vdW": 0.17, "RPBE": 0.16, "range": "0.09 eV, 47% of their mean size (0.08 eV without RPBE)"}, "top_above_the_free_molecule_eV": {"rev-vdW-DF2": -2.48, "r²SCAN+rVV10": -2.84, "optB88-vdW": -2.39, "RPBE": -0.46, "range": "2.38 eV, 117% of their mean size (0.45 eV without RPBE)", "signs": "agree"}, "reaction_energy_eV": {"rev-vdW-DF2": -1.76, "r²SCAN+rVV10": -1.99, "optB88-vdW": -1.74, "RPBE": -1.98, "range": "0.25 eV, 13% of their mean size (0.25 eV without RPBE)", "signs": "agree"}, "rates": {"about": "By transition-state theory, at kT/h over the highest in free energy of the top and the two sides, with no tunnelling, diffusion or count of equivalent paths. Where two fragments meet, a constant is per site, and is to be multiplied by both coverages. The adsorbate's atoms vibrate harmonically on a rigid slab, with imaginary modes and those under 50 cm⁻¹ raised to that, which understates the entropy of what is loosely bound.", "°C": [200, 300, 400], "forward": {"rev-vdW-DF2_zero_point_change_to_the_top_eV": -0.01, "rev-vdW-DF2_prefactor_over_the_top_at_300_°C_per_s": "4.9e+12", "log10_rate_constant_per_s": {"rev-vdW-DF2": [10.8, 11.1, 11.4], "r²SCAN+rVV10": [10.1, 10.6, 10.9], "optB88-vdW": [10.9, 11.3, 11.5], "RPBE": [11.1, 11.4, 11.6], "range": [1.0, 0.8, 0.7], "range_without_RPBE": [0.8, 0.7, 0.6]}}, "backward": {"rev-vdW-DF2_zero_point_change_to_the_top_eV": -0.05, "rev-vdW-DF2_prefactor_over_the_top_at_300_°C_per_s": "2.5e+13", "log10_rate_constant_per_s": {"rev-vdW-DF2": [-7.0, -3.4, -0.8], "r²SCAN+rVV10": [-10.0, -5.9, -3.0], "optB88-vdW": [-6.5, -3.0, -0.5], "RPBE": [-9.0, -5.0, -2.2], "range": [3.5, 2.9, 2.5], "range_without_RPBE": [3.5, 2.9, 2.5]}}, "from_the_gas": {"about": "Of an ideal gas that is trapped at every collision, and then either leaves or takes this step, on 15 sites a nm².", "collisions_per_site_and_s_at_10_Pa": [6300.0, 5700.0, 5300.0], "log10_chance_per_collision": {"rev-vdW-DF2": [0.0, 0.0, 0.0], "r²SCAN+rVV10": [0.0, 0.0, 0.0], "optB88-vdW": [0.0, 0.0, 0.0], "RPBE": [-1.7, -2.5, -3.0], "range": [1.7, 2.5, 3.0], "range_without_RPBE": [0.0, 0.0, 0.0]}}}, "in_rev-vdW-DF2": {"apart": {"Ni(CH2CHCH2)(Cp)*": "Ni to 1 Ni and 2 Si; C to 1 Si (×2); C to 1 Ni (×3)", "Ni(CH2CHCH2)*": "Ni to 3 Ni and 3 Si; C to 1 Si", "(Cp)*": "C to 1 Si (×3); C to 1 Ni (×2)"}, "along_the_path": {"before": {"eV_against_the_top_on_the_structures_mesh": -0.18, "parting_Ni1–C16_Å": 2.02, "bonded": "Ni to 1 Ni and 2 Si; C to 1 Si (×2); C to 1 Ni (×3)"}, "top": {"eV_against_the_top_on_the_structures_mesh": 0.0, "parting_Ni1–C16_Å": 2.44, "bonded": "Ni to 2 Ni and 3 Si; C to 1 Si (×2); C to 1 Ni (×3)"}, "after": {"eV_against_the_top_on_the_structures_mesh": -0.2, "parting_Ni1–C16_Å": 3.29, "bonded": "Ni to 4 Ni and 3 Si; C to 1 Si (×2); C to 1 Ni (×3)"}}, "at_the_top": {"bonds_to_the_slab_Å": {"Ni1–Si(s)": [2.25, 2.42, 2.59], "Ni1–Ni(s)": [2.4, 2.77], "C2–Si(s)": [1.92], "C7–Ni(s)": [2.19], "C10–Ni(s)": [2.26], "C12–Ni(s)": [2.22], "C14–Si(s)": [2.02]}, "own_bonds_Å": {"Ni1–C5": 2.21, "C2–C5": 1.5, "Ni1–C7": 2.16, "C5–C7": 1.4, "C10–C12": 1.41, "C12–C14": 1.5, "C14–C16": 1.49, "C10–C18": 1.43, "C16–C18": 1.39}, "bader_charge_e": -1.37, "bader_charges_e": {"Ni1": 0.03, "C2": -0.62, "C5": -0.08, "C7": -0.21, "C10": -0.1, "C12": -0.12, "C14": -0.5, "C16": -0.1, "C18": -0.03}, "work_function_eV": {"clean": 5.01, "with_it": 4.02}, "d_band_centre_of_the_bonded_atoms_when_clean_eV": -1.77, "largest_move_of_a_slab_atom_Å": 0.44, "wavenumbers_cm-1": "70i 114 124 126 155 158 173 183 203 226 243 271 291 335 422 524 557 601 687 713 741 750 755 801 824 837 868 896 899 937 960 973 1006 1052 1053 1056 1080 1155 1187 1201 1246 1343 1354 1367 1371 1443 1447 2676 2902 2958 2977 3018 3068 3104 3112 3118 3135", "structure_Å": "Ni1 0.00 0.00 0.83; C2 0.36 -2.88 1.84; H3 -0.12 -3.72 2.37; H4 1.45 -3.01 1.90; C5 -0.06 -1.55 2.40; H6 0.55 -1.15 3.20; C7 -1.34 -1.01 2.19; H8 -1.71 -0.22 2.84; H9 -2.15 -1.72 1.88; C10 3.16 1.48 2.40; H11 4.21 1.31 2.63; C12 2.62 2.64 1.82; H13 3.15 3.60 1.81; C14 1.12 2.61 1.97; H15 0.72 3.51 2.46; C16 0.88 1.33 2.68; H17 -0.08 1.09 3.14; C18 2.09 0.70 2.94; H19 2.24 -0.25 3.44; Si(s) -1.03 0.24 -1.54; Si(s) 2.09 -0.38 0.07; Si(s) 0.02 2.36 0.29; Ni(s) -2.23 1.39 -0.07; Ni(s) -1.96 -1.17 0.09; Si(s) -0.22 -2.86 0.01; Ni(s) 3.49 1.45 0.17"}}, "run_times": ["a search for a fragment's poses with the learned potential PET-MAD (99 atoms): 1,119 s on 16 vCPUs (AMD EPYC).", "a search for a step's saddles with the learned potential PET-MAD, 2 runs (99 atoms): 1,950 to 2,074 s each on 16 vCPUs (AMD EPYC).", "rev-vdW-DF2 search for a saddle and its ends in our DFT code, with the learned potential PET-MAD choosing the steps, 3 runs (99 atoms): 857 to 5,422 s each on 16 vCPUs (AMD EPYC, Intel Xeon).", "rev-vdW-DF2 relaxation of a slab in our DFT code (80 atoms): 40 s on 16 vCPUs (Intel Xeon).", "rev-vdW-DF2 single point on a slab in our DFT code, with a search for lower electronic states, 3 runs (80 to 99 atoms): 38 to 574 s each on 16 vCPUs (Intel Xeon).", "r²SCAN+rVV10 single point on a slab in our DFT code, with a search for lower electronic states, 2 runs (80 to 99 atoms): 202 to 477 s each on 16 vCPUs (AMD EPYC, Intel Xeon).", "optB88-vdW single point on a slab in our DFT code, with a search for lower electronic states, 2 runs (80 to 99 atoms): 35 to 132 s each on 16 vCPUs (AMD EPYC, Intel Xeon).", "RPBE single point on a slab in our DFT code, with a search for lower electronic states, 2 runs (80 to 99 atoms): 28 to 59 s each on 16 vCPUs (AMD EPYC).", "searches for saddles and their ends with a learned potential, and not DFT (99 atoms): 38 s on one shared H100.", "rev-vdW-DF2 force constants of an adsorbate by finite differences in our DFT code, 4 runs (99 atoms): 408 to 1,429 s each on 16 vCPUs (AMD EPYC, Intel Xeon)."]}